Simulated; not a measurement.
{"formula": "TaNi14Al", "space_group": "P4/mmm", "property": "magnetic ground state among collinear orders", "method": {"name": "r²SCAN", "program": "dft", "known_error": "On metals of V to Ni other than oxides and halides in our tests, it told rightly whether a magnet has a net moment or is an antiferromagnet in 82 of 96, made strong magnets' net moments 14% too large on average, and gave moments to 13 of 22 that have no magnetic order. Its competing phases and elements may have used any of our builds. Put on one zero, their energies agreed within 0.13 meV per atom in nine of ten, but about one magnetic run in fifty ended in another state."}, "notes": ["The moments are spins alone, and a site's is that within a sphere whose radius is about 0.4 of its atom's shortest bond.", "A label such as Ni1 counts that element's sites, in the structure's order.", "The values with spin–orbit coupling rest on a further run, with no atom moved and the spins started along c. All the others leave it out.", "Moments that are too large can reverse the polarisation's sign, as they do in iron.", "In our tests r²SCAN made most magnetic metals' net moments too large, a few by over half. A weak moment can be several times too large, and even a large one may not be real."], "caution": "Some of these results are doubtful; see the notes after them.", "structure": {"cell": {"a": 5.002, "c": 7.053}, "sites": [["Ta", "1a", 0, 0, 0], ["Ni", "1b", 0, 0, 0.5], ["Ni", "1d", 0.5, 0.5, 0.5], ["Ni", "2e", 0, 0.5, 0.5], ["Ni", "2f", 0, 0.5, 0], ["Ni", "8r", 0.2522, 0.2522, 0.2572], ["Al", "1c", 0.5, 0.5, 0]], "relaxed_in": "r²SCAN", "starting_structure": "a calculated one from the Alexandria database"}, "values": {"magnetic_order": "ferromagnetic", "kind_of_order_is_decided_in_this_method": true, "net_moment_μB_per_formula_unit": 6.47, "magnetisation_T": 0.43, "site_moments_μB": {"Ta": -0.1, "Ni1": 0.99, "Ni2": 0.8, "Ni3": 0.75, "Ni4": 0.15, "Ni5": 0.47}, "spin_polarisation_at_fermi_level_percent": -77, "with_spin_orbit": {"sizes_of_spin_moments_μB": {"Ni": {"from": 0.17, "to": 0.98}}, "net_spin_moment_μB_per_formula_unit": 6.36}, "without_it_on_the_same_k_points": {"sizes_of_spin_moments_μB": {"Ni": {"from": 0.17, "to": 0.99}}, "net_spin_moment_μB_per_formula_unit": 6.39}, "list_of_orders": [{"order": "parallel spins", "energy_meV_per_magnetic_atom": 0}, {"order": "spins opposed in all of the Ni5–Ni5 pairs at 3.63 Å", "energy_meV_per_magnetic_atom": 8.5}, {"order": "no moments", "energy_meV_per_magnetic_atom": 147}]}, "ground_state": {"method": "r²SCAN", "program": "dft", "energy_above_hull_meV_per_atom": 49}, "notes_on_the_results": {"notes": ["By their coarse meshes of k-points, the list's energies can be several meV off.", "The polarisation is averaged over about 0.1 eV, and is negative since it favours the minority spin.", "This is the lowest state found from 11 collinear starts. The list's distances and energies, per magnetic atom, are from rougher runs with fewer k-points, on the structure relaxed from parallel spins. With the two compared states relaxed and with the full k-points, the best other state lies 8.2 meV per magnetic atom higher. The atoms that count as magnetic here are 2/7 of the Ni."]}}